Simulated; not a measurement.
{"formula": "AsPO5", "space_group": "C2/c", "property": "spin–orbit splittings at the band edges", "method": {"name": "r²SCAN with spin–orbit coupling", "program": "dft", "known_error": "In our tests on 11 semiconductors with no atom heavier than tellurium, r²SCAN's split-off energies were typically 5% under the measured ones (in Carrier and Wei, arXiv:cond-mat/0403409), while its gaps are usually too narrow, and its spin splittings have had only one test against measurement (Sakano et al., arXiv:1205.3005)."}, "notes": ["The bands, and so the gap, were made self-consistent with spin–orbit coupling, with no atom moved.", "The crystal has an inversion, which with time reversal keeps every level twofold, so no band's spins are split.", "The remaining notes are on the crystal's structure and ground state.", "The gap in r²SCAN is typically 20 to 30% too narrow, by our tests."], "structure": {"cell": {"a": 6.379, "b": 7.843, "c": 6.536, "beta": 114.58}, "sites": [["As", "4a", 0, 0, 0], ["P", "4e", 0, 0.3256, 0.25], ["O", "4e", 0, 0.9145, 0.25], ["O", "8f", 0.1001, 0.2118, 0.1201], ["O", "8f", 0.1912, 0.439, 0.4137]], "relaxed_in": "r²SCAN", "starting_structure": "a calculated one from the Alexandria database"}, "values": {"r²SCAN_gap_without_the_coupling_eV": 3.56, "r²SCAN_gap_with_the_coupling_eV": 3.56, "valence_top_at": "Γ", "conduction_bottom_at": "Γ", "valence_spin_splitting_meV": 0, "valence_spin_splitting_coefficient_α_eV_Å": 0, "conduction_spin_splitting_meV": 0, "conduction_spin_splitting_coefficient_α_eV_Å": 0}, "ground_state": {"method": "r²SCAN", "program": "dft", "energy_above_hull_meV_per_atom": 14, "magnetic_order": "none"}, "notes_on_the_results": {"notes": ["Without the coupling, neither edge is a threefold level that lies clear of the other bands, so no split-off energy is given.", "The remaining notes are on the crystal's structure and ground state.", "The crystal lies 14 meV per atom above another structure of this formula, a measured one (COD 9012344) in space group P2_12_12_1."]}, "run_times": {"this_property": ["r²SCAN+SOC single point with band energies (14 atoms, 84 k-points, with a search for the band edges over many further k-points): 16 s on 16 vCPUs (AMD EPYC)."]}}